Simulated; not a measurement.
{"formula": "LuPt2Si2", "space_group": "P4/nmm", "property": "surface energy and work function", "of": {"face": "(0 0 1)", "terminations": ["Lu, with Pt at 1.23 Å beneath it as cut", "Si, with 2 Pt at 1.37 Å beneath it as cut"]}, "method": {"name": "r²SCAN on a slab", "program": "dft", "known_error": "In our r²SCAN tests, work functions were 0.2 eV too low on average and up to 0.7 (37 faces of 16 crystals), and five elements' mean surface energies within 21% of measurement; compounds' are untested."}, "notes": ["The surface stress is rough: in our test on one face of a metal, it went from 0.8 to 1.9 N/m with the mesh and the thickness.", "The cut breaks 23.9 Lu–Pt (3.22 Å), 23.9 Lu–Si (3.10 Å) and 6.0 Pt–Si (2.35 Å) bonds per nm², for the two new faces together.", "The slab's two sides differ, so its energy and stress are their means, and any pair of numbers is in the order of the terminations.", "The slab is bare and stoichiometric. A learned potential (PET-OMat) chose its cut and starting positions, from which r²SCAN relaxed it, with its middle held. A reconstruction may have been missed, and no other thickness was tried.", "The values leave out spin–orbit coupling."], "values": {"mean_surface_energy_J_per_m2": 1.76, "work_function_eV": [3.24, 4.52], "mean_tensile_surface_stress_averaged_over_directions_N_per_m": 0.1, "outer_atoms_move_out_from_slab_middle_A": [{"Lu": -0.34}, {"Si": -0.17}]}, "structure": {"origin_choice": 2, "cell": {"a": 4.091, "c": 10}, "sites": [["Lu", "2c", 0.25, 0.25, 0.2489], ["Pt", "2a", 0.75, 0.25, 0], ["Pt", "2c", 0.25, 0.25, 0.6279], ["Si", "2b", 0.75, 0.25, 0.5], ["Si", "2c", 0.25, 0.25, 0.8632]], "relaxed_in": "r²SCAN", "starting_structure": "a calculated one from the Open Quantum Materials Database", "slab": {"atoms": 20, "thickness_A": 20.0, "surface_cell": {"a": 4.09, "b": 4.09, "gamma": 90.0}}}, "ground_state": {"method": "r²SCAN", "program": "dft", "energy_above_hull_meV_per_atom": 0, "magnetic_order": "none"}, "notes_on_the_results": {"notes": ["Another cut of this face gives 1.89 J/m², as the mean of its two sides."]}, "run_times": {"this_property": ["The learned potential PET-OMat, first guess at the structure, which DFT may not use (10 atoms): 10 s on 4 vCPUs (AMD EPYC).", "The learned potential PET-OMat, screening and relaxations of candidate slabs, 3 runs (at most 112 atoms): from 27 s (1 face) to 4.6 min (13 faces) on 16 vCPUs (AMD EPYC), summing to 5.9 min.", "r²SCAN relaxation in a fixed cell, 4 runs (cell with vacuum): from 18 s (20 atoms, 81 k-points, 5 steps) to 3.1 min (50 atoms, 28 k-points, 6 steps) on 16 vCPUs, summing to 4.7 min.", "r²SCAN single point, 7 runs: from 8 s (10 atoms, 1,372 k-points) to 75 s (50 atoms, 50 k-points, cell with vacuum) on 16 vCPUs, summing to 3.8 min.", "Together these used 3.9 vCPU-hours.", "These runs were for 4 cuts of its faces together."]}}